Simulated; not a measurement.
{"material": "β-Ga₂O₃/β-AlIn₀.₂₅Ga₀.₇₅O₃ on β-AlIn₀.₂₅Ga₀.₇₅O₃(001)", "family": "junctions of β-Ga₂O₃'s alloys", "design": {"substrate": "beta-AlIn0.25Ga0.75O3", "face": "001", "first": "beta-Ga2O3", "second": "beta-AlIn0.25Ga0.75O3"}, "junction": "β-Ga₂O₃/β-AlIn₀.₂₅Ga₀.₇₅O₃ on β-AlIn₀.₂₅Ga₀.₇₅O₃(001)", "structure": "β-gallia", "substrate": "β-AlIn₀.₂₅Ga₀.₇₅O₃", "face": "(001)", "method": {"program": "dft", "version": "0.2.0 for most permittivities and relaxations of superlattices", "settings": "PAW at 520 eV. Each layer is relaxed in r²SCAN as a strained bulk crystal. Its band edges are those of a dielectric-dependent hybrid, which is PBE0 with its share of exact exchange set once to the inverse of the layer's electronic permittivity in r²SCAN. r²SCAN adds the shifts from a finer k-mesh and from spin–orbit coupling. The potentials at the atoms of an r²SCAN superlattice line up the two layers, whose middles are held while the interfaces relax, and the barriers are the mean of its two interfaces'."}, "check_against_measurements": {"summary": "The barrier for electrons was compared with 10 measured junctions of β-(Al,Ga)₂O₃ on β-Ga₂O₃ (Bhuiyan et al., 2020, 2021 and 2023; Wakabayashi et al., 2018), each a valence offset from photoemission plus measured gaps, with up to 52% Al, which was rounded to eighths. Its mean error was 0.07 eV in a value and 0.12 eV in a change between two junctions, but nine of the ten come from one laboratory and are uncertain by 0.15 to 0.2 eV, and four are on (100), which isn't offered here since its calculated value depends by up to 0.2 eV on where the alloy's cell is cut. The barrier for holes, on which the type of alignment rests, failed its check, and the face's effect, alloys with In or more Al, other substrates and the gaps are unchecked.", "properties": {"barrier for electrons": {"bar": "met", "least_change_taken_as_resolved": "0.2 eV"}}, "failed": {"barrier for holes": "an error in a change of 0.133 eV, against a bar of 0.06 and 0.125 for predicting no change"}}, "warnings": "An alloy is one small ordered cell, the interfaces are undoped, and the atoms don't vibrate. Whether a layer could be grown, or would relax its strain, separate or take another structure, is untested.", "definitions": "The barrier for electrons is the second layer's conduction edge less the first's, and that for holes is the first's valence edge less the second's. Of the four methods, the last is the result, and the only one that the check against measurements speaks of. The substrate only sets the lattice in the plane. Strain is positive under tension, against a lattice that in an alloy is interpolated linearly between calculated ones.", "barriers_from_the_first_layer_into_the_second_eV": {"r²SCAN": {"electrons": 0.48, "holes": -0.089}, "HSE06": {"electrons": 0.413, "holes": -0.064}, "dielectric-dependent hybrid": {"electrons": 0.517, "holes": 0.135}, "that hybrid with spin–orbit coupling": {"electrons": 0.517, "holes": 0.135}}, "calculated_alignment": "straddling (type I)", "layers": [{"material": "β-Ga₂O₃", "is_an_ordered_model_of_an_alloy": false, "strains_along_the_cell_vectors_in_the_plane_percent": [-0.33, -0.59], "principal_strains_in_the_plane_percent": [-0.59, -0.33], "strain_along_the_growth_percent": 0.27, "mean_bonds_A": {"Ga–O": 1.993, "Ga–O in tetrahedra": 1.842}, "electronic_permittivity_r2scan": 3.76, "share_of_exact_exchange": 0.266, "orbitals_of_the_edges_r2scan": {"valence": {"O 2p": 0.986, "Ga 3d": 0.007}, "conduction": {"O 2s": 0.32, "O 2p": 0.009, "Ga 4s": 0.657, "Ga 4p": 0.013}}, "gap_eV": {"r²SCAN": 3.07, "HSE06": 4.218, "dielectric-dependent hybrid": 5.1, "that hybrid with spin–orbit coupling": 5.1}, "structure_before_relaxing_A": {"symbols": ["O", "O", "O", "O", "O", "O", "O", "O", "O", "O", "O", "O", "Ga", "Ga", "Ga", "Ga", "Ga", "Ga", "Ga", "Ga"], "cell": [[12.213, 0.0, 0.0], [0.0, 3.021, 0.0], [-1.390496, 0.0, 5.656824]], "positions": [[1.86219, 0.0, 0.622251], [7.96869, 1.5105, 0.622251], [5.70029, 0.0, 1.453804], [11.80679, 1.5105, 1.453804], [9.492504, 0.0, 2.472032], [3.386004, 1.5105, 2.472032], [1.33, 0.0, 3.184792], [7.4365, 1.5105, 3.184792], [5.122213, 0.0, 4.20302], [-0.984287, 1.5105, 4.20302], [8.960313, 0.0, 5.034574], [2.853813, 1.5105, 5.034574], [7.623964, 0.0, 1.776243], [1.517464, 1.5105, 1.776243], [3.19854, 0.0, 3.880581], [9.30504, 1.5105, 3.880581], [10.828778, 0.0, 1.159649], [4.722278, 1.5105, 1.159649], [-0.006274, 0.0, 4.497175], [6.100226, 1.5105, 4.497175]]}, "structure_after_relaxing_A": {"symbols": ["O", "O", "O", "O", "O", "O", "O", "O", "O", "O", "O", "O", "Ga", "Ga", "Ga", "Ga", "Ga", "Ga", "Ga", "Ga"], "cell": [[12.213, 0.0, 0.0], [0.0, 3.021, 0.0], [-1.383182, 0.0, 5.65635]], "positions": [[1.866505, -0.0, 0.619366], [7.973005, 1.5105, 0.619366], [5.705586, -0.0, 1.444803], [11.812086, 1.5105, 1.444803], [9.49483, -0.0, 2.472257], [3.38833, 1.5105, 2.472257], [1.334988, -0.0, 3.184093], [7.441488, 1.5105, 3.184093], [5.124232, -0.0, 4.211547], [-0.982268, 1.5105, 4.211547], [8.963313, -0.0, 5.036984], [2.856813, 1.5105, 5.036984], [7.608639, -0.0, 1.781732], [1.502139, 1.5105, 1.781732], [3.221179, -0.0, 3.874618], [9.327679, 1.5105, 3.874618], [10.813615, -0.0, 1.153519], [4.707115, 1.5105, 1.153519], [0.016203, -0.0, 4.502831], [6.122703, 1.5105, 4.502831]]}}, {"material": "β-AlIn₀.₂₅Ga₀.₇₅O₃", "is_an_ordered_model_of_an_alloy": true, "strains_along_the_cell_vectors_in_the_plane_percent": [0.0, 0.0], "principal_strains_in_the_plane_percent": [0.0, 0.0], "strain_along_the_growth_percent": 0.26, "mean_bonds_A": {"In–O": 2.13, "Al–O": 1.952, "Ga–O in tetrahedra": 1.84, "Al–O in tetrahedra": 1.796}, "electronic_permittivity_r2scan": 3.4, "share_of_exact_exchange": 0.294, "orbitals_of_the_edges_r2scan": {"valence": {"O 2p": 0.98, "Al 3p": 0.007}, "conduction": {"O 2s": 0.286, "O 2p": 0.091, "In 5s": 0.165, "Al 3s": 0.138, "Al 3p": 0.008, "Ga 4s": 0.297, "Ga 4p": 0.012}}, "gap_eV": {"r²SCAN": 3.461, "HSE06": 4.567, "dielectric-dependent hybrid": 5.752, "that hybrid with spin–orbit coupling": 5.753}, "structure_before_relaxing_A": {"symbols": ["O", "O", "O", "O", "O", "O", "O", "O", "O", "O", "O", "O", "In", "Al", "Al", "Al", "Ga", "Ga", "Al", "Ga"], "cell": [[12.213, 0.0, 0.0], [0.0, 3.021, 0.0], [-1.3407, 0.0, 5.608994]], "positions": [[1.867668, 0.0, 0.616989], [7.974168, 1.5105, 0.616989], [5.713088, 0.0, 1.441511], [11.819588, 1.5105, 1.441511], [9.514265, 0.0, 2.45113], [3.407765, 1.5105, 2.45113], [1.358035, 0.0, 3.157864], [7.464535, 1.5105, 3.157864], [5.159212, 0.0, 4.167482], [-0.947288, 1.5105, 4.167482], [9.004632, 0.0, 4.992005], [2.898132, 1.5105, 4.992005], [7.6396, 0.0, 1.761224], [1.5331, 1.5105, 1.761224], [3.2327, 0.0, 3.84777], [9.3392, 1.5105, 3.84777], [10.838986, 0.0, 1.149844], [4.732486, 1.5105, 1.149844], [0.033313, 0.0, 4.45915], [6.139813, 1.5105, 4.45915]]}, "structure_after_relaxing_A": {"symbols": ["O", "O", "O", "O", "O", "O", "O", "O", "O", "O", "O", "O", "In", "Al", "Al", "Al", "Ga", "Ga", "Al", "Ga"], "cell": [[12.213, 0.0, 0.0], [0.0, 3.021, 0.0], [-1.361037, 0.0, 5.623855]], "positions": [[1.814339, 0.0, 0.631163], [8.049692, 1.5105, 0.45228], [5.5299, 0.0, 1.360601], [11.905723, 1.5105, 1.499778], [9.663769, 0.0, 2.595006], [3.273381, 1.5105, 2.434654], [1.315947, 0.0, 3.191006], [7.547454, 1.5105, 3.334415], [5.007319, 0.0, 4.082457], [-0.859275, 1.5105, 4.254388], [9.188785, 0.0, 5.036431], [2.840918, 1.5105, 4.886369], [7.609742, 0.0, 1.796691], [1.491339, 1.5105, 1.782598], [3.136424, 0.0, 3.781387], [9.48557, 1.5105, 3.948454], [10.915428, 0.0, 1.206743], [4.534145, 1.5105, 1.057002], [0.049963, 0.0, 4.508423], [6.019066, 1.5105, 4.398702]]}}], "superlattice": {"thicknesses_A": {"β-AlIn₀.₂₅Ga₀.₇₅O₃": 14.1, "β-Ga₂O₃": 14.1}, "atoms_held": [1, 4, 7, 10, 13, 16, 19, 21, 23, 25, 26, 28, 31, 34, 37, 39, 41, 44, 46, 48, 51, 53, 54, 56, 58, 60, 63, 66, 69, 72, 75, 78, 80, 82, 85, 88, 91, 93, 95, 98], "structure_before_relaxing_A": {"symbols": ["O", "O", "O", "O", "O", "O", "O", "O", "O", "O", "O", "O", "O", "O", "O", "O", "O", "O", "O", "O", "O", "O", "O", "O", "O", "O", "O", "O", "O", "O", "In", "In", "In", "Al", "Al", "Al", "Al", "Al", "Al", "Al", "Ga", "Ga", "Ga", "Ga", "Ga", "Ga", "Al", "Al", "Ga", "Ga", "O", "O", "O", "O", "O", "O", "O", "O", "O", "O", "O", "O", "O", "O", "O", "O", "O", "O", "O", "O", "O", "O", "O", "O", "O", "O", "O", "O", "O", "O", "Ga", "Ga", "Ga", "Ga", "Ga", "Ga", "Ga", "Ga", "Ga", "Ga", "Ga", "Ga", "Ga", "Ga", "Ga", "Ga", "Ga", "Ga", "Ga", "Ga"], "cell": [[12.213, 0.0, 0.0], [0.0, 3.021, 0.0], [5.352452, 0.0, 28.200512]], "positions": [[1.814339, 0.0, 0.631163], [12.666302, 0.0, 6.255018], [11.305265, 0.0, 11.878873], [8.049692, 1.5105, 0.45228], [6.688655, 1.5105, 6.076135], [5.327618, 1.5105, 11.69999], [5.5299, 0.0, 1.360601], [4.168863, 0.0, 6.984456], [2.807826, 0.0, 12.608311], [11.905723, 1.5105, 1.499778], [10.544686, 1.5105, 7.123633], [9.183649, 1.5105, 12.747488], [9.663769, 0.0, 2.595006], [8.302732, 0.0, 8.218861], [6.941695, 0.0, 13.842716], [3.273381, 1.5105, 2.434654], [1.912344, 1.5105, 8.058509], [12.764307, 1.5105, 13.682364], [1.315947, 0.0, 3.191006], [12.16791, 0.0, 8.814861], [7.547454, 1.5105, 3.334415], [6.186417, 1.5105, 8.95827], [5.007319, 0.0, 4.082457], [3.646282, 0.0, 9.706312], [11.353725, 1.5105, 4.254388], [9.992688, 1.5105, 9.878243], [9.188785, 0.0, 5.036431], [7.827748, 0.0, 10.660286], [2.840918, 1.5105, 4.886369], [13.692881, 1.5105, 10.510224], [7.609742, 0.0, 1.796691], [6.248705, 0.0, 7.420546], [4.887668, 0.0, 13.044401], [1.491339, 1.5105, 1.782598], [12.343302, 1.5105, 7.406453], [10.982265, 1.5105, 13.030308], [3.136424, 0.0, 3.781387], [13.988387, 0.0, 9.405242], [9.48557, 1.5105, 3.948454], [8.124533, 1.5105, 9.572309], [10.915428, 0.0, 1.206743], [9.554391, 0.0, 6.830598], [8.193354, 0.0, 12.454453], [4.534145, 1.5105, 1.057002], [3.173108, 1.5105, 6.680857], [14.025071, 1.5105, 12.304712], [12.262963, 0.0, 4.508423], [10.901926, 0.0, 10.132278], [6.019066, 1.5105, 4.398702], [4.658029, 1.5105, 10.022557], [9.985322, 0.0, 17.507178], [8.602139, 0.0, 23.163528], [3.878821, 1.5105, 17.507178], [14.708639, 1.5105, 23.163528], [13.824402, 0.0, 18.332616], [12.441221, 0.0, 23.988966], [7.717903, 1.5105, 18.332616], [6.334721, 1.5105, 23.988966], [5.400647, 0.0, 19.360069], [16.230464, 0.0, 25.01642], [11.507146, 1.5105, 19.360069], [10.123964, 1.5105, 25.01642], [10.836987, 0.0, 14.415555], [9.453804, 0.0, 20.071905], [8.070622, 0.0, 25.728255], [4.730486, 1.5105, 14.415555], [15.560304, 1.5105, 20.071905], [14.177122, 1.5105, 25.728255], [14.62623, 0.0, 15.443009], [13.243048, 0.0, 21.09936], [11.859866, 0.0, 26.75571], [8.51973, 1.5105, 15.443009], [7.136548, 1.5105, 21.09936], [5.753366, 1.5105, 26.75571], [6.252311, 0.0, 16.268446], [4.869129, 0.0, 21.924796], [15.698948, 0.0, 27.581146], [12.358811, 1.5105, 16.268446], [10.975629, 1.5105, 21.924796], [9.592447, 1.5105, 27.581146], [15.727456, 0.0, 18.669544], [14.344274, 0.0, 24.325894], [9.620955, 1.5105, 18.669544], [8.237773, 1.5105, 24.325894], [12.723178, 0.0, 15.10608], [11.339996, 0.0, 20.76243], [9.956814, 0.0, 26.41878], [6.616678, 1.5105, 15.10608], [5.233496, 1.5105, 20.76243], [16.063314, 1.5105, 26.41878], [6.719432, 0.0, 18.041332], [5.33625, 0.0, 23.697682], [12.825932, 1.5105, 18.041332], [11.442749, 1.5105, 23.697682], [9.518201, 0.0, 15.734293], [8.135019, 0.0, 21.390643], [6.751837, 0.0, 27.046994], [3.411701, 1.5105, 15.734293], [14.241519, 1.5105, 21.390643], [12.858338, 1.5105, 27.046994]]}, "structure_after_relaxing_A": {"symbols": ["O", "O", "O", "O", "O", "O", "O", "O", "O", "O", "O", "O", "O", "O", "O", "O", "O", "O", "O", "O", "O", "O", "O", "O", "O", "O", "O", "O", "O", "O", "In", "In", "In", "Al", "Al", "Al", "Al", "Al", "Al", "Al", "Ga", "Ga", "Ga", "Ga", "Ga", "Ga", "Al", "Al", "Ga", "Ga", "O", "O", "O", "O", "O", "O", "O", "O", "O", "O", "O", "O", "O", "O", "O", "O", "O", "O", "O", "O", "O", "O", "O", "O", "O", "O", "O", "O", "O", "O", "Ga", "Ga", "Ga", "Ga", "Ga", "Ga", "Ga", "Ga", "Ga", "Ga", "Ga", "Ga", "Ga", "Ga", "Ga", "Ga", "Ga", "Ga", "Ga", "Ga"], "cell": [[12.213, 0.0, 0.0], [0.0, 3.021, 0.0], [5.352452, 0.0, 28.200512]], "positions": [[1.833202, 0.0, 0.703878], [12.666302, 0.0, 6.255018], [11.319963, -0.0, 11.855696], [8.116942, 1.5105, 0.449235], [6.688655, 1.5105, 6.076135], [5.309165, 1.5105, 11.692489], [5.541112, 0.0, 1.384379], [4.168863, 0.0, 6.984456], [2.784365, -0.0, 12.599143], [11.898933, 1.5105, 1.461154], [10.544686, 1.5105, 7.123633], [9.187984, 1.5105, 12.744522], [9.671663, 0.0, 2.599241], [8.302732, 0.0, 8.218861], [6.895185, -0.0, 13.773339], [3.275765, 1.5105, 2.4651], [1.912344, 1.5105, 8.058509], [12.776885, 1.5105, 13.663863], [1.310509, 0.0, 3.199819], [12.16791, 0.0, 8.814861], [7.545805, 1.5105, 3.325524], [6.186417, 1.5105, 8.95827], [5.006907, 0.0, 4.092557], [3.646282, 0.0, 9.706312], [11.357599, 1.5105, 4.247663], [9.992688, 1.5105, 9.878243], [9.188785, 0.0, 5.036431], [7.82887, -0.0, 10.652701], [2.840918, 1.5105, 4.886369], [13.690455, 1.5105, 10.498922], [7.625552, -0.0, 1.780367], [6.248705, 0.0, 7.420546], [4.841336, -0.0, 13.024984], [1.480258, 1.5105, 1.823104], [12.343302, 1.5105, 7.406453], [10.997562, 1.5105, 13.000093], [3.14336, 0.0, 3.793431], [13.988387, 0.0, 9.405242], [9.485115, 1.5105, 3.946108], [8.124533, 1.5105, 9.572309], [10.895281, -0.0, 1.185982], [9.554391, 0.0, 6.830598], [8.195321, -0.0, 12.443289], [4.542422, 1.5105, 1.101233], [3.173108, 1.5105, 6.680857], [14.021231, 1.5105, 12.28947], [12.262963, 0.0, 4.508423], [10.901477, -0.0, 10.11928], [6.019066, 1.5105, 4.398702], [4.655694, 1.5105, 10.015169], [10.012263, 0.0, 17.51929], [8.602139, 0.0, 23.163528], [3.859985, 1.5105, 17.517263], [14.708639, 1.5105, 23.163528], [13.824402, 0.0, 18.332616], [12.445106, 0.0, 24.001589], [7.717903, 1.5105, 18.332616], [6.32846, 1.5105, 23.973061], [5.400647, 0.0, 19.360069], [16.244801, 0.0, 25.028765], [11.507146, 1.5105, 19.360069], [10.113727, 1.5105, 24.99972], [10.819857, -0.0, 14.368138], [9.453804, 0.0, 20.071905], [8.046605, -0.0, 25.711397], [4.738961, 1.5105, 14.558508], [15.560304, 1.5105, 20.071905], [14.200014, 1.5105, 25.710175], [14.582677, -0.0, 15.409825], [13.243048, 0.0, 21.09936], [11.812798, -0.0, 26.739639], [8.561509, 1.5105, 15.501508], [7.136548, 1.5105, 21.09936], [5.797413, 1.5105, 26.770629], [6.282926, 0.0, 16.301795], [4.869129, 0.0, 21.924796], [15.783099, 0.0, 27.608671], [12.34487, 1.5105, 16.256629], [10.975629, 1.5105, 21.924796], [9.493467, 1.5105, 27.525283], [15.727456, 0.0, 18.669544], [14.365277, -0.0, 24.322487], [9.620955, 1.5105, 18.669544], [8.216762, 1.5105, 24.320149], [12.674272, -0.0, 15.076977], [11.339996, 0.0, 20.76243], [9.918736, -0.0, 26.379152], [6.674313, 1.5105, 15.168848], [5.233496, 1.5105, 20.76243], [16.101423, 1.5105, 26.4443], [6.729869, 0.0, 18.064357], [5.33625, 0.0, 23.697682], [12.816914, 1.5105, 18.035482], [11.442749, 1.5105, 23.697682], [9.560688, 0.0, 15.739416], [8.135019, 0.0, 21.390643], [6.783584, 0.0, 27.102775], [3.345832, 1.5105, 15.771772], [14.241519, 1.5105, 21.390643], [12.832246, 1.5105, 26.952376]]}}, "run_times": ["r²SCAN relaxation of a strained layer in the DFT code, 2 runs (20 atoms): 25 s each on 16 vCPUs (AMD EPYC).", "r²SCAN bands and permittivity of a strained layer in the DFT code, 2 runs (20 atoms): 86 to 90 s each on 16 vCPUs (AMD EPYC).", "r²SCAN, HSE06, dielectric-dependent hybrid and spin–orbit levels of a strained layer in the DFT code, 2 runs (20 atoms): 78 to 97 s each on 16 vCPUs (AMD EPYC).", "r²SCAN relaxation of the superlattice (100 atoms): 81 s on 16 vCPUs (AMD EPYC)."]}